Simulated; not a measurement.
{"formula": "La8GeSe7", "space_group": "Fm-3m", "property": "relaxed structure and formation energy", "method": {"name": "r²SCAN+rVV10", "program": "dft"}, "notes": ["A learned potential took the relaxation's first steps, and DFT finished it. No distortion of lower symmetry was looked for, except any that an order of spins or orbitals brings, so the crystal may be unstable against one.", "The hull is built from a list of measured and predicted phases of these elements, in the same method. Most of those were relaxed by a learned potential and then loosely by DFT, which in a few left the potential's cell as it was.", "The states at the Fermi level are averaged over about 0.1 eV.", "A label such as La1 counts that element's sites, in the structure's order.", "The formation energy is relative to double hcp La, diamond Ge and trigonal Se.", "Our list of phases has no other structure of this formula, so none was compared."], "structure": {"cell": {"a": 12.213}, "sites": [["La", "8c", 0.25, 0.25, 0.25], ["La", "24e", 0.2461, 0, 0], ["Ge", "4a", 0, 0, 0], ["Se", "4b", 0.5, 0.5, 0.5], ["Se", "24d", 0, 0.25, 0.25]], "relaxed_in": "r²SCAN+rVV10", "before_relaxation": {"source": "a guess, made by putting other elements into another crystal's structure, and relaxing or resizing it with learned potentials", "space_group": "Fm-3m", "cell": {"a": 12.263}, "sites": [["La", "8c", 0.25, 0.25, 0.25], ["La", "24e", 0.2435, 0, 0], ["Ge", "4a", 0, 0, 0], ["Se", "4b", 0.5, 0.5, 0.5], ["Se", "24d", 0, 0.25, 0.25]]}}, "values": {"formation_energy_eV_per_atom": -2.152, "energy_above_hull_meV_per_atom": 1, "cohesive_energy_eV_per_atom": 5.7, "band_gap_eV": 0.0, "states_at_fermi_level_per_eV_per_atom": 0.54, "unenhanced_sommerfeld_coefficient_mJ_per_K2_per_mol_of_atoms": 1.28, "density_g_per_cm3": 6.33, "volume_Å3_per_atom": 28.47, "magnetic_order": "none", "dimensions_of_bonding": 3, "is_polar": false, "nearest_neighbours_Å": {"La–Ge": 3.01, "La–Se": 3.05}, "neighbours": {"La1": "6 Se at 3.05 Å [LaSe₆ octahedron]", "La2": "1 Ge at 3.01 Å and 5 Se (4 at 3.05 and 1 at 3.10 Å)", "Ge": "6 La at 3.01 Å [octahedron]", "Se1": "6 La at 3.10 Å", "Se2": "6 La at 3.05 Å"}, "lowest_mixture_of_other_formulas": [{"formula": "La6GeSe5", "space_group": "C2/m", "share_of_atoms": 0.75, "formation_energy_eV_per_atom": -2.113, "structure_is_from": "Alexandria"}, {"formula": "LaSe", "space_group": "Fm-3m", "share_of_atoms": 0.25, "formation_energy_eV_per_atom": -2.274, "structure_is_from": "the Materials Project"}], "energy_above_that_mixture_meV_per_atom": 1}, "notes_on_the_results": {"notes": ["Through its 6 Se, La1 shares edges with 12 La, and corners with 6 La (La–Se–La 180°). Through its 5 Se, La2 shares edges with 8 La, and corners with 9 La (La–Se–La 88 to 180°). That count leaves out Ge.", "The relaxed crystal is itself among the listed phases, one built by analogy with a form of La₈GeTe₄Se₃.", "No lower state came from starting with parallel spins."], "on_the_method": {"known_error": "On compounds with a large volume per atom in our tests, it missed measured formation enthalpies by 0.06 eV per atom and volumes by 1.7% on average. Its competing phases and elements may have used any of our builds. Put on one zero, their energies agreed within 0.13 meV per atom in nine of ten, but about one magnetic run in fifty ended in another state."}}, "run_times": {"relaxation_and_ground_state": ["The learned potential PET-MAD, first guess at the structure, which DFT may not use (16 atoms): 13 s on 4 vCPUs (AMD EPYC).", "r²SCAN+rVV10 single point, 4 runs (16 atoms): from 10 s (4×4×4 k-mesh, light settings) to 19 s (3×3×3 k-mesh, spin-polarised) on 4 vCPUs (AMD EPYC), summing to 57 s.", "r²SCAN+rVV10 single point (16 atoms, 8×8×8 k-mesh): 13 s on 16 vCPUs (AMD EPYC).", "r²SCAN+rVV10 relaxation (16 atoms, 5×5×5 k-mesh, 4 steps): 11 s on 16 vCPUs (AMD EPYC).", "r²SCAN+rVV10 single point with band energies (16 atoms, 5×5×5 k-mesh, bands at 29 k-points): 14 s on 16 vCPUs (AMD EPYC).", "Together these used 15 vCPU-minutes."]}}